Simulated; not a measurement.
{"formula": "LiV2Br6", "space_group": "P-31m", "property": "magnetocrystalline anisotropy and orbital moments", "method": {"name": "r²SCAN with spin–orbit coupling, by second variation with a local stand-in for r²SCAN's exchange–correlation kernel in the spins' response", "program": "dft", "known_error": "On 20 ferromagnetic metals in our tests, given their measured structures and orders, it had the measured easy direction for 15 and the anisotropy constant within a factor of two for 10, but another order can reverse its sign."}, "notes": ["The finest k-mesh has 1,728 points, with 127 empty bands and a smearing of 0.1 eV.", "The remaining notes are on the crystal's structure and ground state.", "r²SCAN+U+rVV10 can choose the wrong magnetic order, or give one to a crystal that really has none."], "caution": "The crystal's structure or ground state is in some doubt; see the notes after the results.", "values": {"anisotropy_constant_MJ_per_m3": null}, "structure": {"cell": {"a": 6.529, "c": 6.035}, "sites": [["Li", "1a", 0, 0, 0], ["V", "2d", "1/3", "2/3", 0.5], ["Br", "6k", 0.3467, 0, 0.2583]], "relaxed_in": "r²SCAN+U+rVV10 (U = 1 eV on V)", "starting_structure": "a calculated one from the Alexandria database"}, "ground_state": {"method": "r²SCAN+U+rVV10", "program": "dft", "energy_above_hull_meV_per_atom": 31, "magnetic_order": "ferromagnetic"}, "notes_on_the_results": {"notes": ["None of the figures below is given as a value, since it is an oxide or a halide that comes out as a metal, which is often false and then spoils the anisotropy.", "Spin–orbit coupling is added to the collinear state by second variation. In r²SCAN the spin moments within atomic spheres are V 2.23 μB. This calculation leaves out the U, so its moments and gap differ from the ground state's. The net spin moment gives μ₀M = 0.26 T.", "The spins come out lying in the plane at right angles to c. Along c they cost 0.149 meV per magnetic atom more, so K = −0.214 MJ/m³, to within about 0.018 from the k-points and their smearing.", "Orbital moments within atomic spheres, in second variation, with the spins along c and then along [1 −1 0], and positive where parallel to the atom's spin: V −0.014 and −0.039; Br 0.003 and 0.003 μB.", "The remaining notes are on the crystal's structure and ground state.", "The crystal comes out as a metal with its U, which suits insulators: a U favours moments, and an order of charges or orbitals that would open a gap can be missed."]}, "run_times": {"this_property": ["r²SCAN single point with force-theorem magnetic anisotropy, 2 runs (9 atoms, 6×6×6 k-mesh, spin-polarised): 30 s and 2.0 min (12×12×12 k-mesh for the non-self-consistent bands) on 16 vCPUs (Intel Xeon).", "pymatgen, Ewald sums of magnetic dipoles: 2 s on 4 vCPUs (AMD EPYC).", "Together these used 40 vCPU-minutes."]}}